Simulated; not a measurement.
{"step": "CH3CH2CH* → CH3CH2C* + H*", "face": "Mo(110)", "about": "Part of a network of reactions for the thermal atomic layer deposition of Mo on itself. The slab was cut from the crystal at rev-vdW-DF2's lattice (a = 3.149 Å), and is 6.7 Å thick, with its lowest 50% of atoms held. In rev-vdW-DF2's tests of this slab with Cl, CO and an adatom, a finer k-mesh than the energies' moved an energy of adsorption by up to 0.03 eV (1.5%), a wider cell (where the site was the same) by 0.02 eV (0.8%), and more held layers by 0.02 eV (0.9%), where the percentages are of those energies' mean size. ", "method": "Plane-wave PAW DFT in our DFT code. rev-vdW-DF2 made the structures and vibrations, from starts that learned potentials proposed, and r²SCAN+rVV10, optB88-vdW and RPBE are single points on those structures. optB88-vdW is close kin to rev-vdW-DF2, so their agreement shows little, and RPBE has no dispersion, so it binds large fragments too weakly. A star marks what is adsorbed. Each fragment is alone in its cell on a clean face, where a film that grows is crowded and rough. Energies are electronic, with no zero-point energy unless they say so. The slab is Mo64, with its lowest 32 atoms held, in a cell of 1.12 nm² by 25 Å, with a dipole correction. Its k-mesh is 2×2 shifted for structures and 3×3 for energies, which are extrapolated from a Gaussian smearing of 0.2 eV. Each energy had a search for lower electronic states. rev-vdW-DF2's also tested for a magnet, and the other methods have spin only where it found one. Wavenumbers are with the slab held still, so by the reduced mass the stretch of a bond to one of its atoms is too low, by up to about half where that atom is much the lighter. Reactants and products are each at their lowest found, and apart, from runs that aren't among those timed here. Atoms count as bonded within 1.22 times the sum of their covalent radii plus 0.1 Å, and hollows of different stacking aren't told apart.", "search": "The learned potential PET-MAD began 18 scans and 40 guesses with the bonds half made, and refined the lowest, which it also tried at 24 other places. Another learned potential climbed from 32 copies of the lowest tops. DFT tried 4 of the lowest paths, and a lower one may exist. Moves between sites and conformers are taken to be faster than the step. One calculator jumped between all these structures, which is the likely cause of any warning on its trajectory's energy.", "known_errors": ["Against 15 barriers of small molecules on Ru, Rh, Ir and NiAl, derived from measurements (three are those of functionals that match molecular beams, one of them RPBE), the mean absolute error was 0.41 eV (46% of the mean size) in rev-vdW-DF2, 0.50 (55%) in r²SCAN+rVV10, 0.35 (39%) in optB88-vdW and 0.16 (18%) in RPBE. On average rev-vdW-DF2 put the 7 from the gas 0.56 eV (77%) too low, the 5 splittings on the surface 0.29 eV (31%) too low and the 3 recombinations 0.28 eV (22%) too high. In rev-vdW-DF2, 29 differences between them of over 0.2 eV (0.87 on average) were 58% off, and 86% had the right sign. So rev-vdW-DF2 missed our pass mark (0.2 eV and 25%, with differences under 50% off and 85% right in sign). RPBE met it. Trends between faces are barely tested. No measured case had a halogen, a precursor or a large ligand, or was on Mo or a silicide.", "A random 162 steps were searched again on PET-MAD alone, about three times as hard and from another seed. In rev-vdW-DF2 its top was over 0.1 eV lower (about 14% of a typical barrier) in 24, and that much higher in 11. Only 10 of the lower ones were converged saddles that lead to the products, and those were at most 0.5 eV lower.", "As a test of the program alone, VASP made r²SCAN+rVV10 single points on the same structures for 1099 steps of smaller fragments without spin. Its barriers differed from our DFT code's by a mean 0.004 eV (0.6% of their mean size), and by at most 0.03."], "outcome": "The top is a saddle that was converged on DFT's forces, with a negative curvature along its mode. DFT relaxations from its two sides gave the structures before and after it. Those could stop at 0.05 eV/Å, so either may be a shelf and no true minimum.", "top_above_the_reactants_eV": {"rev-vdW-DF2": 0.18, "r²SCAN+rVV10": 0.16, "optB88-vdW": 0.19, "RPBE": 0.11, "range": "0.08 eV, 50% of their mean size (0.03 eV without RPBE)"}, "reaction_energy_eV": {"rev-vdW-DF2": -0.74, "r²SCAN+rVV10": -0.82, "optB88-vdW": -0.77, "RPBE": -0.81, "range": "0.08 eV, 10% of their mean size (0.08 eV without RPBE)", "signs": "agree"}, "rates": {"about": "By transition-state theory, at kT/h over the highest in free energy of the top and the two sides, with no tunnelling, diffusion or count of equivalent paths. Where two fragments meet, a constant is per site, and is to be multiplied by both coverages. The adsorbate's atoms vibrate harmonically on a rigid slab, with imaginary modes and those under 50 cm⁻¹ raised to that, which understates the entropy of what is loosely bound.", "°C": [200, 300, 400], "forward": {"rev-vdW-DF2_zero_point_change_to_the_top_eV": -0.08, "rev-vdW-DF2_prefactor_over_the_top_at_300_°C_per_s": "1.5e+13", "log10_rate_constant_per_s": {"rev-vdW-DF2": [12.0, 12.3, 12.5], "r²SCAN+rVV10": [12.2, 12.4, 12.6], "optB88-vdW": [12.0, 12.3, 12.4], "RPBE": [12.8, 12.9, 13.0], "range": [0.8, 0.6, 0.6], "range_without_RPBE": [0.2, 0.1, 0.2]}}, "backward": {"rev-vdW-DF2_zero_point_change_to_the_top_eV": -0.02, "rev-vdW-DF2_prefactor_over_the_top_at_300_°C_per_s": "7.8e+12", "log10_rate_constant_per_s": {"rev-vdW-DF2": [3.2, 4.9, 6.1], "r²SCAN+rVV10": [2.5, 4.4, 5.7], "optB88-vdW": [2.9, 4.7, 5.9], "RPBE": [3.2, 4.9, 6.1], "range": [0.7, 0.5, 0.4], "range_without_RPBE": [0.7, 0.5, 0.4]}}}, "in_rev-vdW-DF2": {"apart": {"CH3CH2CH*": "C to 3 Mo; H to 1 Mo (×2); C to 1 Mo", "CH3CH2C*": "C to 4 Mo", "H*": "H to 3 Mo"}, "along_the_path": {"before": {"eV_against_the_top_on_the_structures_mesh": -0.08, "parting_C1–H2_Å": 1.19, "bonded": "C to 4 Mo; H to 1 Mo"}, "top": {"eV_against_the_top_on_the_structures_mesh": 0.0, "parting_C1–H2_Å": 1.48, "bonded": "C to 4 Mo; H to 2 Mo"}, "after": {"eV_against_the_top_on_the_structures_mesh": -0.74, "parting_C1–H2_Å": 2.52, "bonded": "C to 4 Mo; H to 3 Mo"}}, "at_the_top": {"bonds_to_the_slab_Å": {"C1–Mo(s)": [2.11, 2.13, 2.57, 2.59], "H2–Mo(s)": [1.88, 2.06]}, "own_bonds_Å": {"C1–C3": 1.52, "C3–H4": 1.1, "C3–H5": 1.1, "C3–C6": 1.53, "C6–H7": 1.1, "C6–H8": 1.1, "C6–H9": 1.11}, "bader_charge_e": -0.91, "bader_charges_e": {"C1": -0.81, "H2": -0.18, "C3": 0.06, "H4": 0.01, "H5": 0.0, "C6": 0.02, "H7": 0.0, "H8": -0.0, "H9": -0.03}, "work_function_eV": {"clean": 4.84, "with_it": 4.48}, "d_band_centre_of_the_bonded_atoms_when_clean_eV": -0.21, "largest_move_of_a_slab_atom_Å": 0.08, "wavenumbers_cm-1": "811i 47 72 123 165 265 360 393 500 753 837 901 1023 1043 1049 1227 1270 1350 1406 1426 1433 1469 2883 2899 2928 2974 3013", "structure_Å": "C1 0.00 0.00 1.39; H2 0.26 -1.45 1.41; C3 0.03 0.30 2.89; H4 0.53 -0.54 3.42; H5 0.66 1.19 3.07; C6 -1.36 0.54 3.47; H7 -1.31 0.82 4.53; H8 -1.99 -0.36 3.36; H9 -1.87 1.36 2.93; Mo(s) -0.99 -1.29 0.02; Mo(s) -1.82 1.28 0.07; Mo(s) 1.81 -1.26 0.07; Mo(s) 0.91 1.33 0.04"}}, "run_times": ["a search for a fragment's poses with the learned potential PET-MAD (73 atoms): 410 s on 16 vCPUs (AMD EPYC).", "a search for a step's saddles with the learned potential PET-MAD (73 atoms): 285 s on 16 vCPUs (AMD EPYC).", "rev-vdW-DF2 search for a saddle and its ends in our DFT code, with the learned potential PET-MAD choosing the steps, 2 runs (73 atoms): 416 to 748 s each on 16 vCPUs (AMD EPYC).", "rev-vdW-DF2 relaxation of a slab in our DFT code (64 atoms): 29 s on 16 vCPUs (AMD EPYC).", "rev-vdW-DF2 single point on a slab in our DFT code, with a search for lower electronic states, 3 runs (64 to 73 atoms): 20 to 405 s each on 16 vCPUs (AMD EPYC).", "r²SCAN+rVV10 single point on a slab in our DFT code, with a search for lower electronic states, 2 runs (64 to 73 atoms): 166 to 256 s each on 16 vCPUs (AMD EPYC).", "optB88-vdW single point on a slab in our DFT code, with a search for lower electronic states, 2 runs (64 to 73 atoms): 41 to 98 s each on 16 vCPUs (AMD EPYC).", "RPBE single point on a slab in our DFT code, with a search for lower electronic states, 2 runs (64 to 73 atoms): 45 to 67 s each on 16 vCPUs (AMD EPYC).", "searches for saddles and their ends with a learned potential, and not DFT (73 atoms): 22 s on one shared H100.", "rev-vdW-DF2 force constants of an adsorbate by finite differences in our DFT code, 2 runs (73 atoms): 381 to 773 s each on 16 vCPUs (AMD EPYC)."]}